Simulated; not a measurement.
{"formula": "ZnTiO3", "space_group": "R-3", "property": "point defect", "of": {"defect": "Al on Zn's site"}, "method": {"name": "r²SCAN supercell at one k-point, searched from several starting structures in PBEsol, relaxed in VASP, given its energies by single points in our DFT code, corrected for its size, and set against HSE06's band edges, with VASP's changes of energy in a larger supercell of 190 atoms", "program": "VASP 6.6.1 for the supercells' structures, with our DFT code for their energies, our DFT code for the band edges and the permittivity, and pydefect 0.10.1 for the correction", "known_error": "Twenty donors' levels were 0.15 eV from measured ones on average, but the seven deeper than 0.1 eV were 0.4 off and the worst 1.4; formation energies were 0.5 eV off for Schottky and Frenkel pairs, nearly all in halides, and a like calculation of neutral oxygen vacancies was 0.8 eV off; those tests had no larger supercell. All those tests but the oxygen vacancies' had VASP's energies for the supercells, and not our DFT code's. The cells weren't relaxed again in our DFT code, which would usually change the energies only slightly. A capture's relaxation and emission peak are more sensitive to that."}, "notes": ["Charges from +1 to −1 were calculated, in a supercell of 80 atoms whose images lie 10.1 Å apart. There, at one mean-value k-point, away from Γ, VASP relaxed twelve defect structures with PBEsol, and then, with r²SCAN, the best at each charge that the defect held. A relaxation stops, often at its first step in the second functional, once it is predicted to gain under 4 meV more in the first or 8 meV in the second, and that gain is counted. One that runs out of steps may have up to 50 meV left. The size correction (after Kumagai and Oba) uses a static permittivity of 20 to 26 by axis.", "Only the nearest neighbours are listed, so longer bonds may be left out. In such a compound of Ti, HSE06's gap may be too wide as well as too narrow, and the levels' depths err with it. The edges' error also passes into the formation energies of charged states, and of those with a shallow or localised carrier.", "The remaining notes are on the crystal's structure and ground state.", "In a wide-gap oxide of Ti, V, Nb, Ta, Mo or W, the gap in r²SCAN is typically 0 to 15% below the measured edge of absorption, by our tests."], "caution": "Some of these results are doubtful; see the notes after them.", "values": {"host_band_gap_eV": 4.77, "stable_charges": [1, 0], "further_charges_may_be_stable": true, "transition_levels": [{"charges": "+1/0", "above_valence_band_eV": 4.1, "below_conduction_band_eV": 0.67, "kind": "electron localised at the defect"}], "formation_energy_with_fermi_level_at_valence_band_top_eV": {"+1": -2.78, "0": 1.32}, "formation_energy_with_fermi_level_in_mid_gap_eV": -0.4, "growth_for_these_energies": {"favours_the_defect": "most", "chemical_potentials_from_elements_at_0_K_eV": {"Al": -3.59, "Zn": 0.0}, "in_equilibrium_with": ["the phases into which the crystal would decompose, in its place", "elemental Zn", "solid ZnO from the Materials Project", "solid ZnAl₂O₄ from the Materials Project"]}, "unpaired_electrons": {"+1": 0, "0": 1}, "capture_of_a_carrier": {"charge_before": 0, "captures": "hole", "zero_phonon_line_eV": 4.1, "relaxation_energy_eV": 0.78, "mean_phonon_energy_meV": 68, "huang_rhys_factor": 11.5, "classical_barrier_to_nonradiative_capture_eV": 3.53, "emission_peak_if_radiative_eV": 3.32, "emission_width_at_300_K_eV": 0.58}}, "structure": {"cell": {"a": 5.071, "c": 13.874}, "sites": [["Zn", "6c", 0, 0, 0.1395], ["Ti", "6c", 0, 0, 0.3542], ["O", "18f", 0.0163, 0.3702, 0.9209]], "relaxed_in": "r²SCAN", "starting_structure": "a calculated one from the Materials Project"}, "ground_state": {"method": "r²SCAN", "program": "our DFT code", "energy_above_hull_meV_per_atom": 9, "magnetic_order": "none"}, "notes_on_the_results": {"notes": ["Aligned by the mean electrostatic potential, HSE06's valence-band top lies 0.78 eV below r²SCAN's, and its conduction-band bottom 0.54 eV above r²SCAN's, whose gap is 3.45 eV with the supercell's settings. Unless it is said below, a deep level stays put while those edges move, so its depth changes by that edge's shift.", "The formation energies and levels are from single points in our DFT code with r²SCAN, at the same k-point, on the structures that VASP relaxed: the perfect cell's and the defect's at a charge of +1, and also as the trapped electron distorts it. The elements' energies are our DFT code's too, as the chemical potentials are. The structures, the spins, the orbitals that decide which states count, the changes in the larger supercell and the relaxation that follows a capture are VASP's. So are r²SCAN's own gap and band edges above, and the energy by which the perfect crystal traps a carrier, which therefore compares only roughly with the energies here.", "With r²SCAN, VASP also relaxed the states that are stable or nearly so in a larger supercell, of 190 atoms whose images lie 13.6 Å apart, and corrected them likewise. That changed their energies by −0.01 eV at +1 and −0.02 eV at 0 with the electron trapped. The results include those changes, while the structures, the relaxation that follows a capture and any other state's energy are the first cell's. Counting from the valence-band top, the first cell alone gave (+1/0) at 4.10 eV.", "At the level (+1/0) the electron is localised on a pair of Ti that were 2.99 Å apart. Its energy is taken from the orbital that it fills, in the distorted cell with that orbital empty, since r²SCAN would spread it out, and moves with the conduction-band bottom from r²SCAN to HSE06. It isn't known whether the defect can turn negative, since no starting structure put a second electron into the first one's distortion.", "At a charge of +1, it has 6 O at 1.91 to 2.02 Å, where Zn had 6 O at 2.02 to 2.23 Å. At a charge of 0 the defect has the localised electron. It is shared by two Ti, which close from 2.99 to 2.82 Å and hold 52% and 28% of its orbital.", "These energies put the crystal 9 meV per atom above its competing phases of other formulas, which is within the functional's error, so it is taken as level with them, which narrows the chemical potentials' range or fixes them.", "At a charge of 0 the defect can capture a hole from the valence-band top, which frees 4.10 eV. The atoms then move, by 1.7 amu^½ Å in mass-weighted distance, and give 0.78 eV to phonons, so the emission peaks at 3.32 eV. Of that relaxation, 0.27 eV is the correction for the cell's size, mostly for the ions' polarisation beyond it. The motion and its forces are only those within the cell. By the forces that set off that motion, the phonons' mean energy is 68 meV, and so the Huang–Rhys factor is 11. That makes the band 0.54 eV wide at half its height in the cold, and 0.58 eV at 300 K. The two states' parabolas cross 3.5 eV up, which is the classical barrier to capture without light. Any error in HSE06's gap passes into these energies. Stiff modes rule the phonons' mean energy, so the Huang–Rhys factor is a lower bound. The hole is taken from its band's edge, though by this method it first traps itself in this crystal, by perhaps 0.26 eV, which would lower the zero-phonon line by as much. In our tests in GaN, this method's emission peaks were 0.15 to 0.9 eV too low.", "At a charge of −1 the extra electrons spread widely from each of the search's usual starting structures that settled in PBEsol, whose conduction band lies too low. A DX centre isn't ruled out.", "By this method an electron also traps itself in the perfect crystal, by 0.50 eV, so no more than the rest of its depth binds it to the defect.", "O₂ is taken as no richer than at 1000 K and 1 bar, and all else is at 0 K. With the Fermi level less than 2.78 eV above the valence-band top its energy is below zero, so it would form until it had pushed the Fermi level back.", "The remaining notes are on the crystal's structure and ground state.", "Only estimates put some other structures of this formula higher, so one may still be lower. They rest partly on a stored DFT result in our DFT code's r²SCAN, and partly on structures that a learned potential relaxed, and DFT didn't."]}, "run_times": {"this_property": ["Our DFT code, r²SCAN single point, 4 runs: from 4 s (10 atoms, 98 k-points) to 76 s (80 atoms, 1 k-point, charged cell) on 4 vCPUs, summing to 2.5 min.", "Our DFT code, HSE06 single point with band energies (10 atoms, 4×4×4 k-mesh, bands at 4 k-points): 33 s on 16 vCPUs (AMD EPYC).", "Our DFT code, r²SCAN single point with band energies (10 atoms, 6×6×6 k-mesh, bands at 4 k-points): 7 s on 4 vCPUs (AMD EPYC).", "Our DFT code, r²SCAN DFPT Γ-point phonons, permittivity and Born charges with their ground state (10 atoms, 98 k-points, further k-points of its own for the field's response): 13 s on 16 vCPUs (AMD EPYC).", "pydefect, finite-size charge corrections, 18 runs: 2 to 4 s each on 4 vCPUs, summing to 47 s.", "Our DFT code, r²SCAN single point with band energies (10 atoms, 6×6×6 k-mesh, bands at 18 k-points): 17 s on 4 vCPUs (Intel Xeon).", "Its runs, timed or not, include those on the perfect crystal, and any on an element, but not those behind its hull of competing phases."]}}